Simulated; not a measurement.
{"formula": "La2Ga5Al3", "space_group": "Ibam", "property": "Bader charges", "method": {"name": "r²SCAN, with Bader's analysis of the density", "program": "our DFT code", "known_error": "In our tests on over 100 crystals, our DFT code's and VASP's mean charges of an element differed by 0.01 e in the median, and by about 0.3 e at most, in perchlorates, where our DFT code's match a calculation with all the electrons."}, "notes": ["Sites are numbered by element in the order of the structure's list, and are given only where an element's atoms differ by 0.05 e or more.", "A Bader charge is not an oxidation state: in a salt it's usually smaller, and in an alloy it also counts how the atoms share the space.", "Our own script averages the atoms' charges, and gives any maximum of the density on a bond between two like atoms of a non-metal or metalloid to those atoms.", "Electrons between the atoms, as in an electride, count as an atom's unless the density has a maximum there."], "structure": {"cell": {"a": 10.337, "b": 12.652, "c": 6.31}, "sites": [["La", "8j", 0.2398, 0.1257, 0], ["Ga", "4a", 0, 0, 0.25], ["Ga", "8g", 0, 0.2665, 0.25], ["Ga", "8j", 0.1409, 0.3838, 0], ["Al", "4b", 0.5, 0, 0.25], ["Al", "8j", 0.1166, 0.868, 0]], "relaxed_in": "r²SCAN", "starting_structure": "a calculated one from the Alexandria database"}, "values": {"mean_charges_e": {"La": 1.45, "Ga": -1.2, "Al": 1.04}, "charges_of_unlike_sites_e": {"Ga1": -1.44, "Ga2": -0.84, "Ga3": -1.44}, "mean_basin_volumes_Å3": {"La": 23.5, "Ga": 24.4, "Al": 12.5}}, "ground_state": {"method": "r²SCAN", "program": "our DFT code", "energy_above_hull_meV_per_atom": 37, "magnetic_order": "none"}, "run_times": {"this_property": ["Our DFT code, r²SCAN single point with Bader charges (20 atoms, 256 k-points): 30 s on 16 vCPUs (AMD EPYC)."]}}